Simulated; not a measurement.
{"formula": "MnBr2", "space_group": "P-3m1", "property": "relaxed structure and ground state", "method": {"name": "PBE+U (U = 3.9 eV on Mn)", "program": "dft", "in_general": "The crystal is relaxed with density functional theory in a plane-wave PAW code, using PBE+U, with spin. That is PBE, a GGA functional, with Dudarev's U of 2.4 eV on V, 2.8 eV on Cr, 3.9 eV on Mn, 3.5 eV on Fe, 3.32 eV on Co, 6.2 eV on Ni, 4.38 eV on Mo and 6.2 eV on W. DFT starts from a learned potential's guess (PET-MAD or PET-OMat) where that lies near the starting structure, and from the starting structure too where the guess goes far. A few collinear magnetic orders are tried wherever a moment survives, and the relaxation keeps the starting symmetry unless such an order, or an order of the orbitals, lowers it. All this is at 0 K, for perfectly ordered crystals, without zero-point energy, spin–orbit coupling or long-range dispersion forces. Each U acts on the metal's d orbitals, made orthogonal to its neighbours' orbitals. The values are those that Wang et al. use (2021, Sci. Rep. 11, 15496), but we refitted V's, Cr's and Fe's to measured enthalpies, since theirs act on other orbitals and are too strong on these. With a U the d electrons can settle in several states, so the DFT code searches for the lowest within the cell. Where its orbitals have less symmetry than the crystal, the atoms are free to follow.", "caveats": ["The reference energies of O₂, F₂, Cl₂ and each metal with a U, and most values of U, were fitted to measured formation enthalpies, which may have included this crystal's."]}, "caution": "Some of these results are doubtful; see the notes after them.", "values": {"volume_Å3_per_atom": 32.53, "density_g_per_cm3": 3.65, "formation_energy_eV_per_atom": -1.153, "band_gap_eV": 3.39, "least_direct_gap_eV": 3.4, "magnetic_order": "ferromagnetic", "net_spin_moment_μB_per_formula_unit": 5.0, "largest_atomic_spin_moment_μB": 4.59}, "structure": {"cell": {"a": 3.944, "c": 7.244}, "sites": [["Mn", "1a", 0, 0, 0], ["Br", "2d", "1/3", "2/3", 0.21]], "relaxed_in": "PBE+U (U = 3.9 eV on Mn)", "starting_structure": "a calculated one from the Materials Project", "before_relaxation": {"space_group": "P-3m1", "cell": {"a": 3.871, "c": 6.483}, "sites": [["Mn", "1a", 0, 0, 0], ["Br", "2d", "1/3", "2/3", 0.2321]]}}, "notes_on_the_results": {"notes": ["Relaxed MnBr₂: space group P-3m1, 3 atoms in the primitive cell, 32.53 Å³ per atom, 3.65 g/cm³", "Neighbours: Mn has 6 Br at 2.74 Å [MnBr₆ octahedron]. Br has 3 Mn at 2.74 Å. The shortest Mn–Mn distance is 3.94 Å.", "The strongest bonds, judged by their lengths, form layers, and the shortest contact between those is Br–Br at 4.78 Å.", "DFT ends in this structure both from the starting structure and from a learned potential's guess.", "Formation energy: −1.153 eV per atom, from Mn's fitted energy and solid Br₂ (space group Cmce).", "Magnetism: undecided, since the lowest states are too close to rank with confidence. One has opposed spins and no net moment, and the results here are for another, which is ferromagnetic, with a net moment of 5.00 μB per formula unit (μ₀M = 0.597 T). The moments within atomic spheres, whose radii are about 0.4 of each atom's shortest bond and so grow with it, are Mn 4.59, Br 0.05 μB.", "No state is clearly lower than this one, of those found from 11 collinear starts. On the structure relaxed from parallel spins, rougher runs with fewer k-points give the states these energies in meV per Mn, by the share of Mn–Mn pairs that are opposed: none at 3.94 Å, none at 6.83 Å and all at 7.24 Å, −0.1; none at 3.94 Å, none at 6.83 Å and half at 7.24 Å, −0.1; parallel, 0; 2/3 at 3.94 Å, 1/3 at 6.83 Å and none at 7.24 Å, +0.4. With each relaxed and with the full k-points, the best other state lies 0.1 meV per Mn lower. That is within these runs' error, and here parallel spins are shown. The gap depends on the order: in PBE+U and on the same k-points, the other state, with opposed spins and no net moment, has a gap that is 0.20 eV wider. In the rougher runs, an opposed order at +0.4 meV per Mn has a gap in PBE+U that is 0.31 eV wider than parallel spins'. The list leaves out further states, from +0.4 up.", "Occupations of the d shells' natural orbitals, out of 1 for each spin, with U = 3.9 eV on Mn: Mn, majority 1.00 × 5 and minority 0.09 × 2, 0.02 × 3.", "Band gap (PBE+U): 3.39 eV, indirect, from A to Γ. Both edges belong to the majority spin. The least direct gap within one spin is 3.40 eV, at Γ."]}, "run_times": {"this_calculation": ["PBE+U single point, 17 runs (spin-polarised): from 3 s (3 atoms, 144 k-points) to 9 s (12 atoms, 48 k-points, light settings) on 4 vCPUs, summing to 71 s.", "PBE+U relaxation, 7 runs (spin-polarised): from 4 s (3 atoms, 75 k-points, 2 steps) to 10 s (6 atoms, 72 k-points, 9 steps) on 4 vCPUs (AMD EPYC), summing to 46 s.", "PBE+U single point with band energies, 2 runs (3 atoms, 450 k-points, spin-polarised): 4 s (bands at 6 k-points) and 6 s (bands at 77 k-points) on 4 vCPUs (AMD EPYC).", "Together these used 8.5 vCPU-minutes."]}}